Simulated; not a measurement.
{"formula": "LaYH2Cl4", "space_group": "P-6m2", "property": "refractive index and optical absorption", "method": {"name": "r²SCAN+rVV10 by independent particles, moved to HSE06's gap, without excitons, local fields, phonons or spin–orbit coupling", "program": "dft", "known_error": "In our tests on 54 crystals with direct gaps over 1.2 eV, it missed the refractive index measured below the gap by 3% on average, while Abbe numbers were about a quarter too high, and absorption near the edge was often only half the measured."}, "notes": ["Local fields would lower the index and the absorption most for light polarised perpendicular to its layers. In our tests on four layered semiconductors, that index less the one within the layers was 0.2 to 0.6 too high, so a large birefringence may be half the real one, and a small one many times too small or of the wrong sign. r²SCAN+rVV10 misplaces the f levels of La, so the transitions from or to them are unreliable.", "The onsets rest on HSE06's gap, which is too narrow in such halides, and leave out excitons, which lower a real edge and so take back part of that error. In our tests on five, that gap lay from 1.5 eV under the measured edge of absorption to 0.3 above it.", "The remaining notes are on the crystal's structure and ground state.", "The gap of a halide in r²SCAN+rVV10 is typically 25 to 35% too narrow, by our tests."], "values": {"refractive_index_at_long_wavelengths": 1.93, "electronic_permittivity": 3.71, "refractive_index_at_589_nm": 1.97, "refractive_index_at_589_nm_by_polarisation": {"across c": 2.01, "along c": 1.88}, "birefringence_at_long_wavelengths": 0.123, "birefringence_at_589_nm": 0.137, "abbe_number": 32, "onset_of_direct_absorption_at_1_per_μm_eV": 5.3, "onset_above_band_gap_eV": 0.05, "onset_of_direct_absorption_at_10_per_μm_eV": 5.67, "direct_absorption_at_589_nm_per_μm": 0, "efficiency_of_an_ideal_solar_cell_0.5_μm_thick_by_direct_absorption_percent": 0.0}, "structure": {"cell": {"a": 3.884, "c": 12.918}, "sites": [["La", "1a", 0, 0, 0], ["Y", "1b", 0, 0, 0.5], ["H", "1c", "1/3", "2/3", 0], ["H", "1f", "2/3", "1/3", 0.5], ["Cl", "2h", "1/3", "2/3", 0.3682], ["Cl", "2i", "2/3", "1/3", 0.1422]], "relaxed_in": "r²SCAN+rVV10", "starting_structure": "a calculated one from the Open Quantum Materials Database"}, "ground_state": {"method": "r²SCAN+rVV10", "program": "dft", "energy_above_hull_meV_per_atom": 44, "magnetic_order": "none"}, "notes_on_the_results": {"notes": ["Every transition is moved up by 0.89 eV, which makes the least direct gap 5.27 eV, as in HSE06. That is also its band gap, to within 0.02 eV.", "The transition across r²SCAN+rVV10's least direct gap, at Γ, is forbidden or nearly so: its Kane energy 2|p|²/m is under 0.01 eV. The first transition at that point whose mean Kane energy is 1 eV or more lies 0.42 eV higher.", "The polarisations' onsets lie close together: their spread, from where one reaches 1 per μm to where all do, is 0.03 eV.", "Up to 12 eV, the mean ε₂, smoothed by 0.1 eV, has peaks of 5.3 at 6.2 eV, 5.6 at 8.0 eV and 7.2 at 8.9 eV."]}, "run_times": {"this_property": ["HSE06 single point with band energies (8 atoms, 50 k-points, bands at 5 k-points): 19 s on 16 vCPUs (Intel Xeon).", "r²SCAN+rVV10 single point with independent-particle optics (8 atoms, 147 k-points, 76 bands, k·p interpolation between the k-points): 24 s on 4 vCPUs (Intel Xeon).", "r²SCAN+rVV10 single point with independent-particle optics (8 atoms, 147 k-points, 1 k-point for the optics, 35 empty bands): 13 s on 4 vCPUs (Intel Xeon).", "Together these used 7.5 vCPU-minutes."]}}